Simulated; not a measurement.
{"formula": "BaAu2SnS4", "space_group": "C222_1", "property": "point defect", "of": {"defect": "Cr on Sn's site"}, "method": {"name": "DD-RSH-CAM supercell at one k-point, with the atoms held where r²SCAN+rVV10 left them after a search in PBEsol, and corrected for its size", "program": "Our DFT code for the hybrid's energies, with VASP 6.6.1 for the search and the defect's orbitals, our DFT code for the band gap and the permittivities, and pydefect 0.10.1 for the correction", "known_error": "Only four levels of V to Ni in semiconductors were checked, which were 0.5 eV from measured ones on average and up to 1.2. Those checks against measurement, and any on this hybrid's levels in the notes, took its energies from VASP, and weren't repeated with our DFT code's, which are used here."}, "notes": ["Charges from +2 to −2 were calculated, in a supercell of 48 atoms whose images lie 11.0 Å apart. There, at one mean-value k-point, away from Γ, VASP relaxed 29 defect structures with PBEsol, and then, with r²SCAN+rVV10, the best at each charge that the defect held. A relaxation stops, often at its first step in the second functional, once it is predicted to gain under 4 meV more in the first or 8 meV in the second, and that gain is counted. One that runs out of steps may have up to 50 meV left. The size correction (after Kumagai and Oba) uses a static permittivity of 9.9 to 13.0 by axis.", "Only the nearest neighbours are listed, so longer bonds may be left out."], "caution": "Some of these results are doubtful; see the notes after them.", "values": {"host_band_gap_eV": 1.82, "stable_charges": [0, -1, -2], "further_charges_may_be_stable": true, "transition_levels": [{"charges": "0/-1", "above_valence_band_eV": 0.19, "below_conduction_band_eV": 1.63}, {"charges": "-1/-2", "above_valence_band_eV": 1.33, "below_conduction_band_eV": 0.49}]}, "structure": {"cell": {"a": 6.709, "b": 10.991, "c": 10.955}, "sites": [["Ba", "4b", 0, 0.2201, 0.25], ["Au", "8c", 0.003, 0.0932, 0.5971], ["Sn", "4a", 0.499, 0, 0], ["S", "8c", 0.2152, 0.3222, 0.0055], ["S", "8c", 0.2137, 0.4885, 0.3202]], "relaxed_in": "r²SCAN+rVV10", "starting_structure": "a calculated one from the Open Quantum Materials Database"}, "ground_state": {"method": "r²SCAN+rVV10", "program": "our DFT code", "energy_above_hull_meV_per_atom": 0, "magnetic_order": "none"}, "notes_on_the_results": {"notes": ["VASP then ran DD-RSH-CAM on four of the defect's structures and on the perfect cell, with the atoms held. Those are the states that were stable in r²SCAN or might become so, with any other spin that lay lowest in PBEsol but that neither of the two could hold, and the hybrid hasn't tested any other charge. The valence-band top is the perfect cell's highest level, moved by r²SCAN's step from its k-point to the true top, and the gap of 1.8 eV is DD-RSH-CAM's by our DFT code. These values leave out spin–orbit coupling, which narrows the ground state's gap by 0.08 eV. DD-RSH-CAM's share of exact exchange falls from 100% at short range to 15% at long range, which is the inverse of the crystal's electronic permittivity, and is half way between at 0.4 Å. Where a band edge is made of d levels whose shell isn't full, DD-RSH-CAM's gap can be far too wide: by 1 to 3 eV in the monoxides from MnO to NiO (Liu et al., 2020, J. Phys.: Condens. Matter 32, 015502). In our tests it is 0.7 eV too wide in TiO₂, whose shell is empty, and in LiCoO₂, whose cobalt has no moment, it is 6.5 eV where HSE06 gives 4.2. Our DFT code then ran each of VASP's DD-RSH-CAM supercells again, with its own PAW files, starting from VASP's spins, and sought no other spin. The hybrid's energies and forces, the potentials for its size corrections and the perfect cell's levels are all our DFT code's. VASP's runs give only the shapes and heights of the defect's orbitals, which decide whether a state counts, and the atoms' shares of the spin.", "As the Fermi level rises through the gap, the defect's charge goes from 0 to −1, then −2. (0/−1) lies 0.19 eV above the valence-band top and 1.63 eV below the conduction-band bottom. (−1/−2) lies 1.33 eV above the valence-band top and 0.49 eV below the conduction-band bottom. No positive state was found to be stable in the gap.", "Counting from the valence-band top, the study from r²SCAN+rVV10's energies, in HSE06's gap of 1.5 eV, has (0/−1) at 0.79 eV. That puts (0/−1) 0.69 eV below HSE06's conduction-band bottom.", "At a charge of 0, with two unpaired electrons and 78% of the atoms' spin on one Cr, it has 4 S at 2.23 Å, where Sn had 4 S at 2.44 Å. At a charge of −1, with three unpaired electrons and 89% of the atoms' spin on one Cr, it has 4 S at 2.30 Å, where Sn had 4 S at 2.44 Å. At a charge of −2, with four unpaired electrons and 95% of the atoms' spin on one Cr, it has 4 S at 2.37 Å, where Sn had 4 S at 2.44 Å.", "At a charge of −2, DD-RSH-CAM leaves a force of 0.9 eV/Å, net of any in the perfect cell, on an atom, so that state might gain up to some tenths of an eV by relaxing.", "Where Cr has a partly filled d or f shell, its levels are less sure, since its structures and spins come from semilocal functionals, and a hybrid too can misplace such a shell. At a charge of +2 a state with two unpaired electrons lay lowest in PBEsol, but had some of its charge in a band. So the one that was kept, with no unpaired electrons, may be an excited state, and that charge more stable than it seems.", "These further numbers aren't settled. A state at a charge of +2 isn't counted, since a carrier is held only weakly or loosely, and a distortion that wasn't calculated might trap it. If it is counted, then by DD-RSH-CAM's own states, at +2, 0, −1 and −2, the uncounted state at a charge of +2 misses being stable by 0.47 eV. The energy of so spread a hole depends on the cell. At its one k-point, the perfect crystal's highest filled level lies 0.30 eV below the valence-band top, and the hole gains up to 0.25 eV by exchange with itself.", "The remaining notes are on the crystal's structure and ground state.", "At its size, the gap in r²SCAN+rVV10 is typically 20 to 40% too narrow, by our tests, and can be under half the real one."]}, "run_times": {"this_property": ["Our DFT code, r²SCAN DFPT permittivity and Born charges with their ground state (16 atoms, 75 k-points, further k-points of its own for the field's response): 72 s on 16 vCPUs (AMD EPYC).", "Our DFT code, RPA@r²SCAN dielectric matrix at one q-point with its ground state (16 atoms, 3 k-points, 1,685 empty bands, 150 eV screening cutoff): 1.9 min on 16 vCPUs (AMD EPYC).", "Our DFT code, DD-RSH-CAM single point (16 atoms, 63 k-points): 2.8 min on 32 vCPUs (AMD EPYC).", "Our DFT code, DD-RSH-CAM's screened stand-in single point with band energies (16 atoms, 63 k-points, bands at 2 k-points): 3.4 min on 32 vCPUs (AMD EPYC).", "Our DFT code, r²SCAN single point, 2 runs (16 atoms): 16 s (32 k-points) and 35 s (108 k-points) on 4 vCPUs (AMD EPYC).", "Our DFT code, r²SCAN single point with band energies (16 atoms, 32 k-points, bands at 54 k-points): 18 s on 16 vCPUs (AMD EPYC).", "Our DFT code, r²SCAN single point with band energies, 2 runs (16 atoms): 30 s (63 k-points, bands at 4 k-points) and 47 s (32 k-points, bands at 8 k-points) on 4 vCPUs.", "Our DFT code, HSE06 single point with band energies (16 atoms, 63 k-points, bands at 1 k-point): 1.9 min on 32 vCPUs (AMD EPYC).", "Our DFT code, r²SCAN DFPT Γ-point phonons, permittivity and Born charges with their ground state (16 atoms, 75 k-points, further k-points of its own for the field's response): 2.8 min on 16 vCPUs (AMD EPYC).", "pydefect, finite-size charge corrections, 33 runs: 2 to 4 s each on 4 vCPUs, summing to 81 s.", "Our DFT code, DD-RSH-CAM single point of a supercell, 5 runs (48 atoms, 1 k-point): from 4.2 min to 16 min (both of those: spin-polarised) on 4 vCPUs (Intel Xeon), summing to 44 min.", "Its runs, timed or not, include those on the perfect crystal, and the semilocal search for the defect's structures."]}}